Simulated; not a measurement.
{"formula": "Sr2ZrSnO6", "space_group": "P2_1/c", "property": "Raman spectrum", "method": {"name": "harmonic modes at Γ, from force constants, Born charges and Raman tensors by perturbation theory in r²SCAN, with Placzek's formula for a powder's areas at 532 nm and 300 K, off resonance", "program": "The DFT code, with our own scripts for the modes, their symmetries and their areas", "known_error": "In our tests on 40 insulators, half of 110 measured Raman lines were met within 1.4%, and nine in ten within 7%; the line of largest area was the one that is measured strongest in 8 of 10 crystals (whose spectra we took from memory), and no efficiency was set against a measured one."}, "notes": ["Strongest means of largest area. Widths aren't calculated, and a narrow line may stand taller.", "Only a few kinds of bond are examined in naming a mode's motion, so it may also stretch others.", "The values leave out spin–orbit coupling.", "The remaining notes are on the crystal's structure and ground state.", "The gap in r²SCAN is typically 20 to 30% too narrow, by our tests."], "caution": "Some of these results are doubtful; see the notes after them.", "structure": {"cell": {"a": 5.761, "b": 5.783, "c": 9.977, "beta": 125.22}, "sites": [["Sr", "4e", 0.2561, 0.026, 0.7504], ["Zr", "2a", 0, 0, 0], ["Sn", "2d", 0.5, 0, 0.5], ["O", "4e", 0.1842, 0.014, 0.2517], ["O", "4e", 0.256, 0.7172, 0.0357], ["O", "4e", 0.3188, 0.22, 0.0352]], "relaxed_in": "r²SCAN", "starting_structure": "a calculated one from the Alexandria database"}, "values": {"lines_allowed_by_symmetry": 24, "strongest_line_cm-1": 236, "strongest_line_percent_of_area": 16, "strongest_line_efficiency_1e-9_per_cm_per_sr": 31, "total_efficiency_1e-9_per_cm_per_sr": 200, "lines": [{"frequency_cm-1": 91, "symmetry": "Ag", "area_percent_of_strongest": 11, "kinetic_energy_and_motion": "Sr 69%, O 31%"}, {"frequency_cm-1": 110, "symmetry": "Ag", "area_percent_of_strongest": 6, "kinetic_energy_and_motion": "Sr 58%, O 42%"}, {"frequency_cm-1": 116, "symmetry": "Bg", "area_percent_of_strongest": 10, "kinetic_energy_and_motion": "Sr 98%"}, {"frequency_cm-1": 123, "symmetry": "Bg", "area_percent_of_strongest": 12, "kinetic_energy_and_motion": "O 71%, Sr 29%"}, {"frequency_cm-1": 131, "symmetry": "Bg", "area_percent_of_strongest": 28, "kinetic_energy_and_motion": "O 91%"}, {"frequency_cm-1": 132, "symmetry": "Ag", "area_percent_of_strongest": 10, "kinetic_energy_and_motion": "Sr 98%"}, {"frequency_cm-1": 144, "symmetry": "Bg", "area_percent_of_strongest": 39, "kinetic_energy_and_motion": "Sr 71%, O 29%"}, {"frequency_cm-1": 162, "symmetry": "Bg", "area_percent_of_strongest": "<1", "kinetic_energy_and_motion": "Sr 86%"}, {"frequency_cm-1": 168, "symmetry": "Ag", "area_percent_of_strongest": 42, "kinetic_energy_and_motion": "Sr 68%, O 32%"}, {"frequency_cm-1": 236, "symmetry": "Ag", "area_percent_of_strongest": 100, "kinetic_energy_and_motion": "O 95%"}, {"frequency_cm-1": 271, "symmetry": "Ag", "area_percent_of_strongest": 33, "kinetic_energy_and_motion": "O 100%"}, {"frequency_cm-1": 291, "symmetry": "Ag", "area_percent_of_strongest": 2, "kinetic_energy_and_motion": "O 98%"}, {"frequency_cm-1": 305, "symmetry": "Bg", "area_percent_of_strongest": 6, "kinetic_energy_and_motion": "O 96%"}, {"frequency_cm-1": 322, "symmetry": "Bg", "area_percent_of_strongest": "<1", "kinetic_energy_and_motion": "O 99%"}, {"frequency_cm-1": 387, "symmetry": "Bg", "area_percent_of_strongest": 16, "kinetic_energy_and_motion": "O 99%"}, {"frequency_cm-1": 399, "symmetry": "Ag", "area_percent_of_strongest": 12, "kinetic_energy_and_motion": "O 100%"}, {"frequency_cm-1": 406, "symmetry": "Ag", "area_percent_of_strongest": 60, "kinetic_energy_and_motion": "O 100%"}, {"frequency_cm-1": 435, "symmetry": "Bg", "area_percent_of_strongest": 16, "kinetic_energy_and_motion": "O 100%"}, {"frequency_cm-1": 542, "symmetry": "Bg", "area_percent_of_strongest": 88, "kinetic_energy_and_motion": "O 100%; stretches Sn–O and Zr–O"}, {"frequency_cm-1": 543, "symmetry": "Ag", "area_percent_of_strongest": 97, "kinetic_energy_and_motion": "O 100%; stretches Sn–O and Zr–O"}, {"frequency_cm-1": 546, "symmetry": "Ag", "area_percent_of_strongest": 13, "kinetic_energy_and_motion": "O 100%; stretches Sn–O and Zr–O"}, {"frequency_cm-1": 714, "symmetry": "Bg", "area_percent_of_strongest": "<1", "kinetic_energy_and_motion": "O 99%; stretches Sn–O and Zr–O"}, {"frequency_cm-1": 756, "symmetry": "Bg", "area_percent_of_strongest": "<1", "kinetic_energy_and_motion": "O 100%; stretches Sn–O and Zr–O"}, {"frequency_cm-1": 777, "symmetry": "Ag", "area_percent_of_strongest": 39, "kinetic_energy_and_motion": "O 100%; stretches Sn–O and Zr–O"}], "optical_modes_by_where_symmetry_allows_them": {"Raman": "12Ag + 12Bg", "infrared": "17Au + 16Bu"}, "mean_electronic_permittivity": 4.01}, "ground_state": {"method": "r²SCAN", "program": "dft", "energy_above_hull_meV_per_atom": 0, "magnetic_order": "none"}, "notes_on_the_results": {"notes": ["The line at 543 cm⁻¹ is 97% as strong as the strongest, so a small error could make them change places.", "In the vibration at 236 cm⁻¹, with the largest move of an atom taken as 0.1 Å, the first-order changes of length include +0.01 to +0.02 Å for Sn–O (2.06 Å long), +0.01 to +0.02 Å for Zr–O (2.09 Å long) and −0.08 to +0.02 Å for Sr–O (2.53 to 2.89 Å long, and changing most at 2.56).", "For the three strongest lines, the sites with at least 15% of the kinetic energy are: O1 (45%), O2 (25%) and O3 (25%) in the Ag line at 236 cm⁻¹; O1 (64%) and O2 (30%) in the Ag line at 543 cm⁻¹; O2 (50%) and O3 (50%) in the Bg line at 542 cm⁻¹. An element's sites are numbered in the structure's order.", "A separate calculation of its harmonic spectrum, by frozen waves, found no imaginary mode at its own wavevectors."]}, "run_times": {"this_property": ["r²SCAN DFPT Γ-point phonons, permittivity and Born charges with their ground state (20 atoms, 36 k-points, further k-points of its own for the field's response): 74 s on 16 vCPUs (Intel Xeon).", "r²SCAN DFPT Raman tensors and χ⁽²⁾ with their ground state (20 atoms, 18 k-points, 75-point k-mesh for the density and further k-points of its own for the field's response): 3.5 min on 16 vCPUs (Intel Xeon).", "Together these used 75 vCPU-minutes."]}}